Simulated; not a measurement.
{"film": "amorphous InGaZnO₄ of low density (5.53 g/cm³)", "defect": "one F in place of an O", "series": "F atoms in place of O in amorphous InGaZnO₄ of low density (5.53 g/cm³), from site to site", "method": "Plane-wave PAW DFT in our DFT code, at the one k-point (¼, ¼, ¼) and at the film's own fixed lattice. r²SCAN found the structures, with the middle of a smooth cutoff at 330 eV in the searches and then at 540 eV. HSE06, DD-PBE0 and HISS are single points at those structures, at 510 eV. DD-PBE0 has 1/ε∞ = 0.292 of exact exchange, by the film's calculated ε∞, and HISS is a double range-separated hybrid. An even number of electrons was relaxed without spin, and then tested for a lower magnetic state in r²SCAN, but not in the hybrids. \"HSE06, relaxed\" is no single point, but has each structure converged again in HSE06. At each charge DFT relaxed starting structures about the site. Where a first round of those gave a form of the wanted sort, with an even number of electrons, a learned potential proposed more. The lowest form of that sort was taken, which needn't be the lowest in the cell. Where hops were searched, it then settled, step by step, into any lower minimum that it reaches with its charge kept, either over less than 0.2 eV or, if that minimum is no hop away, by a way no higher than its lowest hop. The film wasn't annealed about it. At +1 it's the ion F⁻ at the chosen O's site, or within 2.5 Å of it. At −1, r²SCAN searched for a form that traps two further electrons on metals, of which one lies within 4.2 Å of that site or of the ion. Where there is none, or the level (+1/−1) lies over the conduction edge, it's a shallow donor as far as this search shows, and any such trap is at most metastable. Its starts had the ion at or beside its site, so that form and level are for an ion that has had no time to diffuse away. Parting into a neutral vacancy and a distant ion is often lower, and is estimated apart, where both were calculated. That adds the vacancy's formation energy to that of the added ion that is its cell's lowest in r²SCAN, with no interaction or barrier. Charge 0 wasn't searched, since all three traps of one electron that we tested gave it to the band in a larger cell. A formation energy has the Fermi level at the same method's conduction edge, counts F from ½F₂ and O from ½O₂ at rest, and has Kumagai and Oba's correction for a charge's images. A level (q/q′) is the Fermi level at which those charges' lowest forms tie. Unless they say otherwise, levels are counted from the same method's conduction edge in the perfect cell, with its atoms at rest, so a positive one is in the band. The valence edge is that cell's highest filled level, and a level under it means that the holes would rather be in the band. Two charges' forms may lie at different places, and what is calculated from both then includes the energy of that move. The edges are from a 2×2×2 mesh through Γ. Electrons that spread over more than a quarter of the atoms are the band's, and give no value. Atoms' charges and spins, lengths and harmonic wavenumbers are r²SCAN's, the last with all but the defect's own atoms held. A free energy adds the ideal gases, those atoms' modes and an O₂'s spin states, less the chosen O's three modes for each O of the film that those atoms include or replace, and no other change in the film's vibrations or edges. To see whether the glass itself had relaxed, each of r²SCAN's forms was undone and relaxed, which can miss a gain. A form one hop away wasn't, and may include one. It's the end of a hop that was recorded, and others may end lower. In, Ga and Zn count as bonded to O, F or N within 2.65, 2.35 and 2.5 Å, and to Cl within 0.35 more. Two anions are bonded within 2.1 Å, or 2.3 with Cl. A metal's count of O leaves out an added O₂. Its bond to O is broken or made if it passes that length by 0.15 Å on both sides. Coordinates are in Å from the middle of the defect's anions, or from the O that has most of a lone hole, as are a form's distances to the chosen site and to other forms. The film's change leaves out any atom that is added or taken out, with its bonds.", "film's_making": "The film is modelled by 8 cubic, periodic and stoichiometric cells of 168 atoms, with no surface and no hydrogen of their own. A learned potential cooled each from a melt, at 10 K/ps from 1,900 to 700 K, in a swollen box that it then released, which left it less dense, with wider voids. r²SCAN relaxed the cells to zero pressure, though a cube keeps a shear stress of about 1 GPa, and aged them: it put a vacancy (neutral, and +2) or a proton at each O, or a hydride beside each metal atom, relaxed, undid that and relaxed again, and kept any form that was over 0.04 eV lower with no O–O or metal–metal bond. A wider search can still find lower ones. A sputtered or ALD film isn't made so, and its structure may differ.", "known_errors": "At 30 sites of ten such defects in three compositions, r²SCAN's search was repeated with up to twice the starts and other random shakes. Of their 55 forms, 51 kept their energy within 0.05 eV. The other four differed by 0.3 to 0.5 eV (20 to 35% of r²SCAN's mean gap), two each way, so a search can miss a lower form. The two that fell were among the five traps beside F or Cl, so the level (+1/−1) may well be too high, there by 0.15 eV. In cells four times as large, relaxed again in r²SCAN at the lower cutoff and with no new search, 55 formation energies moved by 0.13 eV, and 39 levels by 0.12 (root mean squares; both about 9% of that gap). Those of charged added O, of two holes and of two trapped electrons moved by up to 0.5. At the same structures, 16 r²SCAN levels differed in VASP by 0.04 eV, and 47 formation energies by 0.08 (root mean squares; 3 and 6% of that gap). From each method's conduction edge, 27 two-electron levels of added O, and of N, F or Cl in an O's place, lay on average 0.60 eV higher in r²SCAN than in the RPA with G₀W₀'s edge, and 0.42 higher in HSE06 (20 and 14% of G₀W₀'s gap). DD-PBE0's and HISS's differed from the RPA's by 2 and 4% of it (root mean squares).", "lab_check": "No energy or level of this defect in an amorphous film was compared with a measurement, so those and their trends with composition are unchecked. In crystals, the enthalpies of making ZnF₂ and GaF₃ from their metals' oxides and F₂, with O₂ given off, were compared with measured ones, at 298 K and with r²SCAN's harmonic modes. HSE06's were 2.5% off (0.05 eV for each F; a root mean square), within our bar of 0.2 eV, r²SCAN's and DD-PBE0's 3%, and HISS's 6%. In crystalline In₂O₃ and ZnO, r²SCAN's search found no form that traps further electrons. That agrees with measured films of In₂O₃ and (Mg,Zn)O, in which F is a shallow donor, though most of their F gives no carrier. HSE06's gap of amorphous InGaZnO₄ is 21% under measured ones, and DD-PBE0's and HISS's are 8 to 9% over.", "cell": {"atoms": "In24 Ga24 Zn24 O96", "side_Å": 13.16, "film's_density_g/cm³": 5.53}, "site": "cell 4, site 130 (In2GaZn), an O that was chosen at random, apart from its cell's others", "that_O_in_the_perfect_film": {"its_metals_(and_how_many_O_each_has)": "Ga at 1.86 Å (4 O), Zn at 1.94 Å (4 O), In at 2.32 Å (6 O), In at 2.40 Å (6 O)", "Bader_charge_e": -1.31, "electron's_potential_energy_over_the_mean_at_O_eV": -0.0, "atoms_within_3.5_Å_of_it_xyz": "O 0.00 0.00 0.00; Ga -0.78 1.58 -0.61; Zn 0.46 -1.54 -1.08; In 2.05 1.04 -0.27; In -1.48 0.06 1.88; O -1.20 2.13 1.09; O 2.22 -0.67 -1.58; O 0.74 2.41 -1.27; O -0.47 -1.79 2.23; O -1.96 1.23 -1.97; O 1.86 1.63 1.79; O 1.49 -2.80 0.17; O -3.21 0.12 0.58; Ga 1.22 -2.29 2.00; O -0.50 -2.48 -2.41"}, "cell's_gap_eV": {"r²SCAN": 1.46, "HSE06": 2.6, "DD-PBE0": 3.71, "HISS": 3.5, "HSE06, relaxed": 2.68}, "calculated_static_permittivity_in_the_correction": 11.0, "charges": [{"charge": "+1", "starting_structures": "22", "it_is": "a fluoride ion", "its_anions": [{"atom": "F", "its_metals_(and_how_many_O_each_has)": "Ga at 1.91 Å (3 O), Zn at 2.07 Å (3 O), In at 2.45 Å (5 O)", "Bader_charge_e": -0.8}], "from_the_chosen_site_Å": 0.24, "film's_change": {"furthest_move": "In by 0.49 Å", "bonds_made": "2 In–O"}, "atoms_within_3.5_Å_xyz": "F 0.00 0.00 0.00; Ga -0.82 1.68 -0.42; Zn 0.61 -1.68 -1.04; In 2.17 1.13 -0.13; O 2.24 -0.63 -1.34; O -1.18 2.08 1.30; O 0.74 2.43 -1.01; O -1.96 1.18 -1.74; O -0.59 -1.56 2.40; In -1.84 0.30 2.42; O 1.82 1.60 1.92; O 1.47 -2.72 0.42; Ga 1.09 -2.17 2.23; O -0.59 -2.44 -2.23; O -3.27 0.13 0.81", "its_own_atoms'_wavenumbers_cm⁻¹": [441, 254, 200], "formation_energy_eV": {"r²SCAN": -1.0, "HSE06": -0.74, "DD-PBE0": -0.28, "HISS": -0.39, "HSE06, relaxed": -0.7}, "of_which_the_images'_correction_in_r²SCAN_eV": 0.11, "to_add_for_a_free_energy_eV": {"against": "1 bar of F₂ and 0.2 bar of O₂", "100 °C": -0.06, "250 °C": -0.09}}, {"charge": "−1", "starting_structures": "49, of which 32 shared their charge with a band, or had no bond to hold it", "it_is": "a fluoride ion, with two electrons trapped near it", "its_anions": [{"atom": "F", "its_metals_(and_how_many_O_each_has)": "Ga at 1.95 Å (3 O), Zn at 2.06 Å (3 O), In at 2.65 Å (5 O)", "Bader_charge_e": -0.81}], "trapped_electrons": {"of_the_highest_filled_level": "In with 3 O has 29% (and gains 0.86 e), Ga with 4 O has 10% (and gains 0.26 e)", "closest_of_those_metals": "In–Ga at 2.67 Å, against 3.36 in the perfect film"}, "from_the_chosen_site_Å": 0.49, "film's_change": {"furthest_move": "In by 1.14 Å", "move_over_0.5_Å": "1 In, 2 Zn and 1 O", "bonds_broken": "2 In–O and 2 Zn–O", "bonds_made": "1 In–O, 1 Ga–O and 2 Zn–O"}, "atoms_within_3.5_Å_xyz": "F 0.00 0.00 0.00; Ga -0.63 1.83 -0.24; Zn 0.81 -1.70 -0.83; In 2.42 1.06 0.13; O 1.07 2.38 -0.75; O -0.91 2.04 1.54; O 2.47 -0.71 -1.09; In -1.54 0.17 2.44; O -0.26 -1.71 2.48; O -2.99 -0.04 0.81; O -1.65 2.09 -1.68; O 2.05 1.46 2.18; O -0.23 -2.62 -2.08; O 1.73 -2.84 0.55", "its_own_atoms'_wavenumbers_cm⁻¹": [409, 224, 153], "trapped_electrons'_Kohn–Sham_level_from_the_conduction_edge_eV": {"r²SCAN": -0.43, "HSE06": -1.0, "DD-PBE0": -1.95, "HISS": -1.48, "HSE06, relaxed": -1.07}, "formation_energy_eV": {"r²SCAN": 0.37, "HSE06": 0.29, "DD-PBE0": -0.07, "HISS": 0.43, "HSE06, relaxed": 0.25}, "of_which_the_images'_correction_in_r²SCAN_eV": 0.08, "to_add_for_a_free_energy_eV": {"against": "1 bar of F₂ and 0.2 bar of O₂", "100 °C": -0.08}}], "between_the_charges'_forms_in_r²SCAN_Å": {"+1 and −1": 0.3}, "levels_from_the_conduction_edge_eV": {"(+1/−1)": {"r²SCAN": 0.69, "HSE06": 0.51, "DD-PBE0": 0.11, "HISS": 0.41, "HSE06, relaxed": 0.48}}, "stablest_of_these_charges_at_the_conduction_edge,_before_any_hop": {"r²SCAN": "+1", "HSE06": "+1", "DD-PBE0": "+1", "HISS": "+1", "HSE06, relaxed": "+1"}, "those_methods_agree_on_it": true, "formation_energy_of_this_site's_bare_vacancy,_before_any_settling_elsewhere,_by_charge_eV": {"+2": {"r²SCAN": 3.42, "HSE06": 3.75, "DD-PBE0": 4.74, "HISS": 4.72, "HSE06, relaxed": 3.84}, "0": {"r²SCAN": 3.74, "HSE06": 3.58, "DD-PBE0": 3.68, "HISS": 4.05, "HSE06, relaxed": 3.57}}, "energy_of_filling_it_from_½F₂,_with_electrons_at_the_conduction_edge_eV": {"from charge 0 to +1": {"r²SCAN": -4.74, "HSE06": -4.32, "DD-PBE0": -3.97, "HISS": -4.44, "HSE06, relaxed": -4.28}, "from charge +2 to +1": {"r²SCAN": -4.42, "HSE06": -4.48, "DD-PBE0": -5.02, "HISS": -5.11, "HSE06, relaxed": -4.54}}, "if_it_parts_into_that_vacancy_and_a_distant_ion": {"added_ions_compared_in_this_cell": 2, "formation_energy_of_the_lowest_at_−1_eV": {"r²SCAN": -3.58, "HSE06": -3.53, "DD-PBE0": -4.01, "HISS": -3.96, "HSE06, relaxed": -3.56}, "its_sum_with_the_neutral_vacancy's_eV": {"r²SCAN": 0.16, "HSE06": 0.05, "DD-PBE0": -0.33, "HISS": 0.09, "HSE06, relaxed": 0.01}, "that_sum_over_the_searched_form_at_−1_eV": {"r²SCAN": -0.22, "HSE06": -0.24, "DD-PBE0": -0.27, "HISS": -0.34, "HSE06, relaxed": -0.24}, "level_(+1/−1)_with_that_sum,_from_the_conduction_edge_eV": {"r²SCAN": 0.58, "HSE06": 0.39, "DD-PBE0": -0.02, "HISS": 0.24, "HSE06, relaxed": 0.36}}, "notes": ["At charge −1, in r²SCAN, the highest filled level lies within 0.55 eV of the conduction edge, so in a larger cell the band may take its electrons.", "In r²SCAN, HSE06, DD-PBE0, HISS and relaxed HSE06 it's a shallow donor here, unless the ion can leave its site behind, and this form at −1 is at most metastable."], "note_on_the_runs": "A run of rough relaxations has up to four, with the time of all and the steps of the longest.", "run_times": ["rough r²SCAN relaxations of a search, in our DFT code, 29 runs (168 atoms): 170 to 2,040 s each on 4 vCPUs (AMD EPYC, Intel Xeon).", "relaxations with a learned potential, and not DFT (168 atoms): 7 s on one shared H100.", "r²SCAN relaxation and single point, in our DFT code, 3 runs (168 atoms): 168 to 513 s each on 8 vCPUs (AMD EPYC, Intel Xeon).", "single points in HSE06, DD-PBE0, HISS, with the search for lower states, in our DFT code, 2 runs (168 atoms): 49 to 52 s each on one H100.", "HSE06 relaxation and single point, in our DFT code, 2 runs (168 atoms): 24 to 31 s each on one H100.", "r²SCAN force constants by finite differences, in our DFT code, 3 runs (168 atoms): 178 to 325 s each on 8 vCPUs (AMD EPYC).", "the molecule F₂ in each method, with its modes, in our DFT code (2 atoms): 455 s on 8 vCPUs (Intel Xeon).", "the molecule O₂ in each method, in our DFT code (2 atoms): 229 s on 8 vCPUs (AMD EPYC).", "rough r²SCAN relaxations of a search, in our DFT code (168 atoms): 70 s on 8 vCPUs (AMD EPYC).", "single points in HSE06, DD-PBE0, HISS, with the search for lower states, in our DFT code (168 atoms): 48 s on one H200.", "HSE06 relaxation and single point, in our DFT code (168 atoms): 26 s on one H200.", "single points in r²SCAN, HSE06, DD-PBE0, HISS, with the search for lower states, in our DFT code (168 atoms): 142 s on one H200.", "single points in HSE06, with the search for lower states, in our DFT code (168 atoms): 42 s on one H200."]}